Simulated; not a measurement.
{"formula": "TiNiAl", "space_group": "P-62m", "property": "relaxed structure and formation energy", "method": {"name": "r²SCAN", "program": "dft", "known_error": "On alloys and other crystals with few anions or none in our tests, it missed measured formation enthalpies by 0.05 eV per atom and volumes by 1.5% on average. Its competing phases and elements may have used one too. Put on one zero, their energies agreed within 0.13 meV per atom in nine of ten, but about one magnetic run in fifty ended in another state."}, "notes": ["A learned potential took the relaxation's first steps, and DFT finished it. No distortion of lower symmetry was looked for, except any that an order of spins or orbitals brings, so the crystal may be unstable against one.", "The hull is built from a list of measured and predicted phases of these elements, in the same method. Most of those were relaxed by a learned potential and then loosely by DFT, which in a few left the potential's cell as it was.", "In our tests the cohesive energies of 22 transition metals missed by 0.4 eV per atom on average, and a compound carries its elements' errors in proportion.", "The states at the Fermi level are averaged over about 0.1 eV.", "A label such as Ni1 counts that element's sites, in the structure's order.", "The formation energy is relative to ω-Ti (lower in r²SCAN than its usual form), ferromagnetic fcc Ni and fcc Al."], "structure": {"cell": {"a": 6.744, "c": 3.169}, "sites": [["Ti", "3f", 0.4004, 0, 0], ["Ni", "1a", 0, 0, 0], ["Ni", "2d", "1/3", "2/3", 0.5], ["Al", "3g", 0.738, 0, 0.5]], "relaxed_in": "r²SCAN", "before_relaxation": {"source": "a calculated one from the Alexandria database", "space_group": "P-62m", "cell": {"a": 6.838, "c": 3.142}, "sites": [["Ti", "3f", 0.3972, 0, 0], ["Ni", "1a", 0, 0, 0], ["Ni", "2d", "1/3", "2/3", 0.5], ["Al", "3g", 0.7346, 0, 0.5]]}}, "values": {"formation_energy_eV_per_atom": -0.578, "energy_above_hull_meV_per_atom": 0, "cohesive_energy_eV_per_atom": 4.89, "band_gap_eV": 0.0, "states_at_fermi_level_per_eV_per_atom": 0.53, "unenhanced_sommerfeld_coefficient_mJ_per_K2_per_mol_of_atoms": 1.24, "density_g_per_cm3": 5.33, "volume_Å3_per_atom": 13.87, "magnetic_order": "none", "dimensions_of_bonding": 3, "is_polar": false, "nearest_neighbours_Å": {"Ni–Al": 2.37, "Ti–Ni": 2.6}, "neighbours": {"Ti": "5 Ni (4 at 2.60 and 1 at 2.70 Å), 6 Al (2 at 2.77 and 4 at 2.86 Å) and 2 Ti at 3.17 Å", "Ni1": "6 Al at 2.37 Å and 3 Ti at 2.70 Å", "Ni2": "3 Al at 2.52 Å and 6 Ti at 2.60 Å", "Al": "4 Ni (2 at 2.37 and 2 at 2.52 Å) and 6 Ti (2 at 2.77 and 4 at 2.86 Å)"}, "shortest_distances_of_other_pairs_Å": {"Al–Al": 3.06, "Ni–Ni": 3.17}, "lowest_mixture_of_other_formulas": [{"formula": "Ti4Ni3Al5", "space_group": "Amm2", "share_of_atoms": 0.5, "formation_energy_eV_per_atom": -0.569, "structure_is_from": "our own calculations"}, {"formula": "Ni2TiAl", "space_group": "Fm-3m", "share_of_atoms": 0.417, "formation_energy_eV_per_atom": -0.636, "structure_is_from": "the Materials Project"}, {"formula": "Ti3Al", "space_group": "P6_3/mmc", "share_of_atoms": 0.083, "formation_energy_eV_per_atom": -0.296, "structure_is_from": "the Materials Project"}], "energy_above_that_mixture_meV_per_atom": -4}, "notes_on_the_results": {"notes": ["Learned potentials relaxed some other structures of this formula and put them higher, and DFT didn't calculate them, so one may still be lower. The nearest are in space groups Amm2 and P6_3/mmc, and are estimated to lie about 50 and 65 meV per atom higher.", "The relaxed crystal is itself among the listed phases, one built by analogy with a form of TiNiGa.", "Weak moments appear on a coarse mesh of k-points, but not on the finest."]}, "run_times": {"relaxation_and_ground_state": ["The learned potential PET-OMat, first guess at the structure, which DFT may not use (9 atoms): 8 s on 4 vCPUs (Intel Xeon).", "r²SCAN single point, 13 runs: from 10 s (9 atoms, 297 k-points, light settings) to 78 s (18 atoms, 162 k-points, spin-polarised, light settings) on 4 vCPUs (AMD EPYC), summing to 7.0 min.", "r²SCAN single point, 2 runs (18 atoms, spin-polarised, light settings): 32 s (198 k-points) and 48 s (216 k-points) on 16 vCPUs (AMD EPYC).", "r²SCAN relaxation, 4 runs (9 atoms): from 22 s (432 k-points, spin-polarised, 6 steps) to 59 s (1,024 k-points, spin-polarised, 7 steps) on 16 vCPUs (AMD EPYC), summing to 2.5 min.", "r²SCAN relaxation (9 atoms, 432 k-points, 5 steps): 28 s on 4 vCPUs (AMD EPYC).", "r²SCAN single point with band energies (9 atoms, 432 k-points, bands at 172 k-points): 26 s on 4 vCPUs (AMD EPYC).", "Together these used 94 vCPU-minutes."]}}